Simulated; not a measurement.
{"series": "on Ge(100)-(2×1), with one H on each dimer atom: SiH₂L₂ swaps L for the hydrogen of Ge–H", "what_changes": "the ligand L", "about": "These values are gathered from the members' own records, and the series may have further members that aren't given here. A pair of members is compared in the methods that have both. The methods disagree on it if two put it in opposite orders, each by more than any stated margin, and it's otherwise too close to tell if one is within that margin. Signs are counted likewise. A percentage is null where the mean size is within the margin. Agreement between methods doesn't show that they're right.", "quantities": [{"quantity": "the barrier from the lowest earlier minimum on the surface to the saddle, in eV", "methods_and_checks": [{"for": ["Cl"], "about": "Plane-wave PAW DFT on slabs in the DFT code, with no zero-point terms. A learned potential proposed the structures, r²SCAN+rVV10 converged them, and any other method is a single point on those. This sort of step hasn't been checked against measurements. Where 17 of our saddles' energies from the gas were set against experiments, mostly for small molecules on silicon and metals, r²SCAN+rVV10 was off by 0.38 eV on average (70% of their mean size), and too low in 16. On the same structures the error was 0.30 eV (55%) in rev-vdW-DF2, 0.28 eV (51%) in RPBE. RPBE has no dispersion term, so can put a state that dispersion binds, as it does a large adsorbed molecule, far too high. The methods' agreement is therefore also counted without it. A value “on a cluster” is a hybrid's on the slab, corrected to the named method on a cluster that is cut from it, and so isn't independent of that hybrid's."}, {"for": ["NEt₂"], "about": "Plane-wave PAW DFT on slabs in the DFT code, with no zero-point terms. A learned potential proposed the structures, r²SCAN+rVV10 converged them, and any other method is a single point on those. This sort of step hasn't been checked against measurements. Where 17 of our saddles' energies from the gas were set against experiments, mostly for small molecules on silicon and metals, r²SCAN+rVV10 was off by 0.38 eV on average (70% of their mean size), and too low in 16. On the same structures the error was 0.30 eV (55%) in rev-vdW-DF2, 0.28 eV (51%) in RPBE. RPBE has no dispersion term, so can put a state that dispersion binds, as it does a large adsorbed molecule, far too high. The methods' agreement is therefore also counted without it."}], "members": [{"member": "Cl", "r²SCAN+rVV10": 1.34, "CCSD(T) on a cluster": 1.64, "HSE06-D3(BJ)": 1.33, "rev-vdW-DF2": 1.16, "RPBE": 1.44, "ωB97M-V": 1.51}, {"member": "NEt₂", "note": "Its own record lists a doubt.", "r²SCAN+rVV10": 1.42, "HSE06-D3(BJ)": 1.5, "rev-vdW-DF2": 1.38, "RPBE": 1.94, "ωB97M-V": 1.67}], "agreement": {"margin": 0.03, "all methods but CCSD(T) on a cluster and RPBE": {"on_each_member's_sign": {"agree": 2, "disagree": 0}, "on_each_pair's_order": {"agree": 1, "disagree": 0}}, "all methods": {"on_each_member's_sign": {"agree": 2, "disagree": 0}, "on_each_pair's_order": {"agree": 1, "disagree": 0}}, "HSE06-D3(BJ) against r²SCAN+rVV10": {"on_each_member's_sign": {"agree": 2, "disagree": 0}, "on_each_pair's_order": {"agree": 1, "disagree": 0}, "mean_difference": 0.035, "mean_absolute_difference_as_percent_of_the_mean_size": 3.3, "mean_absolute_difference_in_changes_between_members_as_percent_of_their_mean_size": 112.5}, "rev-vdW-DF2 against r²SCAN+rVV10": {"on_each_member's_sign": {"agree": 2, "disagree": 0}, "on_each_pair's_order": {"agree": 1, "disagree": 0}, "mean_difference": -0.11, "mean_absolute_difference_as_percent_of_the_mean_size": 8.0, "mean_absolute_difference_in_changes_between_members_as_percent_of_their_mean_size": 175.0}, "ωB97M-V against r²SCAN+rVV10": {"on_each_member's_sign": {"agree": 2, "disagree": 0}, "on_each_pair's_order": {"agree": 1, "disagree": 0}, "mean_difference": 0.21, "mean_absolute_difference_as_percent_of_the_mean_size": 15.2, "mean_absolute_difference_in_changes_between_members_as_percent_of_their_mean_size": 100.0}, "RPBE against r²SCAN+rVV10": {"on_each_member's_sign": {"agree": 2, "disagree": 0}, "on_each_pair's_order": {"agree": 1, "disagree": 0}, "mean_difference": 0.31, "mean_absolute_difference_as_percent_of_the_mean_size": 22.5, "mean_absolute_difference_in_changes_between_members_as_percent_of_their_mean_size": 525.0}}}, {"quantity": "the largest rise on the whole way from the reactants to the products, any desorption included, in eV", "methods_and_checks": [{"for": ["Cl"], "about": "Plane-wave PAW DFT on slabs in the DFT code, with no zero-point terms. A learned potential proposed the structures, r²SCAN+rVV10 converged them, and any other method is a single point on those. This sort of step hasn't been checked against measurements. Where 17 of our saddles' energies from the gas were set against experiments, mostly for small molecules on silicon and metals, r²SCAN+rVV10 was off by 0.38 eV on average (70% of their mean size), and too low in 16. On the same structures the error was 0.30 eV (55%) in rev-vdW-DF2, 0.28 eV (51%) in RPBE. RPBE has no dispersion term, so can put a state that dispersion binds, as it does a large adsorbed molecule, far too high. The methods' agreement is therefore also counted without it. A value “on a cluster” is a hybrid's on the slab, corrected to the named method on a cluster that is cut from it, and so isn't independent of that hybrid's."}, {"for": ["NEt₂"], "about": "Plane-wave PAW DFT on slabs in the DFT code, with no zero-point terms. A learned potential proposed the structures, r²SCAN+rVV10 converged them, and any other method is a single point on those. This sort of step hasn't been checked against measurements. Where 17 of our saddles' energies from the gas were set against experiments, mostly for small molecules on silicon and metals, r²SCAN+rVV10 was off by 0.38 eV on average (70% of their mean size), and too low in 16. On the same structures the error was 0.30 eV (55%) in rev-vdW-DF2, 0.28 eV (51%) in RPBE. RPBE has no dispersion term, so can put a state that dispersion binds, as it does a large adsorbed molecule, far too high. The methods' agreement is therefore also counted without it."}], "members": [{"member": "Cl", "r²SCAN+rVV10": 1.34, "CCSD(T) on a cluster": 1.64, "HSE06-D3(BJ)": 1.33, "rev-vdW-DF2": 1.16, "RPBE": 1.69, "ωB97M-V": 1.51}, {"member": "NEt₂", "note": "Its own record lists a doubt.", "r²SCAN+rVV10": 1.42, "HSE06-D3(BJ)": 1.5, "rev-vdW-DF2": 1.38, "RPBE": 2.44, "ωB97M-V": 1.67}], "agreement": {"margin": 0.03, "all methods but CCSD(T) on a cluster and RPBE": {"on_each_member's_sign": {"agree": 2, "disagree": 0}, "on_each_pair's_order": {"agree": 1, "disagree": 0}}, "all methods": {"on_each_member's_sign": {"agree": 2, "disagree": 0}, "on_each_pair's_order": {"agree": 1, "disagree": 0}}, "HSE06-D3(BJ) against r²SCAN+rVV10": {"on_each_member's_sign": {"agree": 2, "disagree": 0}, "on_each_pair's_order": {"agree": 1, "disagree": 0}, "mean_difference": 0.035, "mean_absolute_difference_as_percent_of_the_mean_size": 3.3, "mean_absolute_difference_in_changes_between_members_as_percent_of_their_mean_size": 112.5}, "rev-vdW-DF2 against r²SCAN+rVV10": {"on_each_member's_sign": {"agree": 2, "disagree": 0}, "on_each_pair's_order": {"agree": 1, "disagree": 0}, "mean_difference": -0.11, "mean_absolute_difference_as_percent_of_the_mean_size": 8.0, "mean_absolute_difference_in_changes_between_members_as_percent_of_their_mean_size": 175.0}, "ωB97M-V against r²SCAN+rVV10": {"on_each_member's_sign": {"agree": 2, "disagree": 0}, "on_each_pair's_order": {"agree": 1, "disagree": 0}, "mean_difference": 0.21, "mean_absolute_difference_as_percent_of_the_mean_size": 15.2, "mean_absolute_difference_in_changes_between_members_as_percent_of_their_mean_size": 100.0}, "RPBE against r²SCAN+rVV10": {"on_each_member's_sign": {"agree": 2, "disagree": 0}, "on_each_pair's_order": {"agree": 1, "disagree": 0}, "mean_difference": 0.685, "mean_absolute_difference_as_percent_of_the_mean_size": 49.6, "mean_absolute_difference_in_changes_between_members_as_percent_of_their_mean_size": 837.5}}}, {"quantity": "the saddle's energy from the gas, in eV", "methods_and_checks": [{"for": ["Cl"], "about": "Plane-wave PAW DFT on slabs in the DFT code, with no zero-point terms. A learned potential proposed the structures, r²SCAN+rVV10 converged them, and any other method is a single point on those. This sort of step hasn't been checked against measurements. Where 17 of our saddles' energies from the gas were set against experiments, mostly for small molecules on silicon and metals, r²SCAN+rVV10 was off by 0.38 eV on average (70% of their mean size), and too low in 16. On the same structures the error was 0.30 eV (55%) in rev-vdW-DF2, 0.28 eV (51%) in RPBE. RPBE has no dispersion term, so can put a state that dispersion binds, as it does a large adsorbed molecule, far too high. The methods' agreement is therefore also counted without it. A value “on a cluster” is a hybrid's on the slab, corrected to the named method on a cluster that is cut from it, and so isn't independent of that hybrid's."}, {"for": ["NEt₂"], "about": "Plane-wave PAW DFT on slabs in the DFT code, with no zero-point terms. A learned potential proposed the structures, r²SCAN+rVV10 converged them, and any other method is a single point on those. This sort of step hasn't been checked against measurements. Where 17 of our saddles' energies from the gas were set against experiments, mostly for small molecules on silicon and metals, r²SCAN+rVV10 was off by 0.38 eV on average (70% of their mean size), and too low in 16. On the same structures the error was 0.30 eV (55%) in rev-vdW-DF2, 0.28 eV (51%) in RPBE. RPBE has no dispersion term, so can put a state that dispersion binds, as it does a large adsorbed molecule, far too high. The methods' agreement is therefore also counted without it."}], "members": [{"member": "Cl", "r²SCAN+rVV10": 1.05, "CCSD(T) on a cluster": 1.28, "HSE06-D3(BJ)": 0.9, "rev-vdW-DF2": 0.9, "RPBE": 1.69, "ωB97M-V": 1.15}, {"member": "NEt₂", "note": "Its own record lists a doubt.", "r²SCAN+rVV10": 0.8, "HSE06-D3(BJ)": 0.68, "rev-vdW-DF2": 0.8, "RPBE": 2.44, "ωB97M-V": 0.89}], "agreement": {"margin": 0.03, "all methods but CCSD(T) on a cluster and RPBE": {"on_each_member's_sign": {"agree": 2, "disagree": 0}, "on_each_pair's_order": {"agree": 1, "disagree": 0}}, "all methods": {"on_each_member's_sign": {"agree": 2, "disagree": 0}, "on_each_pair's_order": {"agree": 0, "disagree": 1}}, "HSE06-D3(BJ) against r²SCAN+rVV10": {"on_each_member's_sign": {"agree": 2, "disagree": 0}, "on_each_pair's_order": {"agree": 1, "disagree": 0}, "mean_difference": -0.135, "mean_absolute_difference_as_percent_of_the_mean_size": 14.6, "mean_absolute_difference_in_changes_between_members_as_percent_of_their_mean_size": 12.0}, "rev-vdW-DF2 against r²SCAN+rVV10": {"on_each_member's_sign": {"agree": 2, "disagree": 0}, "on_each_pair's_order": {"agree": 1, "disagree": 0}, "mean_difference": -0.075, "mean_absolute_difference_as_percent_of_the_mean_size": 8.1, "mean_absolute_difference_in_changes_between_members_as_percent_of_their_mean_size": 60.0}, "ωB97M-V against r²SCAN+rVV10": {"on_each_member's_sign": {"agree": 2, "disagree": 0}, "on_each_pair's_order": {"agree": 1, "disagree": 0}, "mean_difference": 0.095, "mean_absolute_difference_as_percent_of_the_mean_size": 10.3, "mean_absolute_difference_in_changes_between_members_as_percent_of_their_mean_size": 4.0}, "RPBE against r²SCAN+rVV10": {"on_each_member's_sign": {"agree": 2, "disagree": 0}, "on_each_pair's_order": {"agree": 0, "disagree": 1}, "mean_difference": 1.14, "mean_absolute_difference_as_percent_of_the_mean_size": 123.2, "mean_absolute_difference_in_changes_between_members_as_percent_of_their_mean_size": 400.0}}}, {"quantity": "the adsorption energy, in eV", "methods_and_checks": [{"for": ["Cl"], "about": "Plane-wave PAW DFT on slabs in the DFT code, with no zero-point terms. A learned potential proposed the structures, r²SCAN+rVV10 converged them, and any other method is a single point on those. This sort of step hasn't been checked against measurements. Where 17 of our saddles' energies from the gas were set against experiments, mostly for small molecules on silicon and metals, r²SCAN+rVV10 was off by 0.38 eV on average (70% of their mean size), and too low in 16. On the same structures the error was 0.30 eV (55%) in rev-vdW-DF2, 0.28 eV (51%) in RPBE. RPBE has no dispersion term, so can put a state that dispersion binds, as it does a large adsorbed molecule, far too high. The methods' agreement is therefore also counted without it. A value “on a cluster” is a hybrid's on the slab, corrected to the named method on a cluster that is cut from it, and so isn't independent of that hybrid's."}, {"for": ["NEt₂"], "about": "Plane-wave PAW DFT on slabs in the DFT code, with no zero-point terms. A learned potential proposed the structures, r²SCAN+rVV10 converged them, and any other method is a single point on those. This sort of step hasn't been checked against measurements. Where 17 of our saddles' energies from the gas were set against experiments, mostly for small molecules on silicon and metals, r²SCAN+rVV10 was off by 0.38 eV on average (70% of their mean size), and too low in 16. On the same structures the error was 0.30 eV (55%) in rev-vdW-DF2, 0.28 eV (51%) in RPBE. RPBE has no dispersion term, so can put a state that dispersion binds, as it does a large adsorbed molecule, far too high. The methods' agreement is therefore also counted without it."}], "members": [{"member": "Cl", "r²SCAN+rVV10": -0.29, "CCSD(T) on a cluster": -0.36, "HSE06-D3(BJ)": -0.44, "rev-vdW-DF2": -0.26, "RPBE": 0.26, "ωB97M-V": -0.37}, {"member": "NEt₂", "note": "Its own record lists a doubt.", "r²SCAN+rVV10": -0.62, "HSE06-D3(BJ)": -0.82, "rev-vdW-DF2": -0.58, "RPBE": 0.5, "ωB97M-V": -0.78}], "agreement": {"margin": 0.03, "all methods but CCSD(T) on a cluster and RPBE": {"on_each_member's_sign": {"agree": 2, "disagree": 0}, "on_each_pair's_order": {"agree": 1, "disagree": 0}}, "all methods": {"on_each_member's_sign": {"agree": 0, "disagree": 2}, "on_each_pair's_order": {"agree": 0, "disagree": 1}}, "HSE06-D3(BJ) against r²SCAN+rVV10": {"on_each_member's_sign": {"agree": 2, "disagree": 0}, "on_each_pair's_order": {"agree": 1, "disagree": 0}, "mean_difference": -0.175, "mean_absolute_difference_as_percent_of_the_mean_size": 38.5, "mean_absolute_difference_in_changes_between_members_as_percent_of_their_mean_size": 15.2}, "rev-vdW-DF2 against r²SCAN+rVV10": {"on_each_member's_sign": {"agree": 2, "disagree": 0}, "on_each_pair's_order": {"agree": 1, "disagree": 0}, "mean_difference": 0.035, "mean_absolute_difference_as_percent_of_the_mean_size": 7.7, "mean_absolute_difference_in_changes_between_members_as_percent_of_their_mean_size": 3.0}, "ωB97M-V against r²SCAN+rVV10": {"on_each_member's_sign": {"agree": 2, "disagree": 0}, "on_each_pair's_order": {"agree": 1, "disagree": 0}, "mean_difference": -0.12, "mean_absolute_difference_as_percent_of_the_mean_size": 26.4, "mean_absolute_difference_in_changes_between_members_as_percent_of_their_mean_size": 24.2}, "RPBE against r²SCAN+rVV10": {"on_each_member's_sign": {"agree": 0, "disagree": 2}, "on_each_pair's_order": {"agree": 0, "disagree": 1}, "mean_difference": 0.835, "mean_absolute_difference_as_percent_of_the_mean_size": 183.5, "mean_absolute_difference_in_changes_between_members_as_percent_of_their_mean_size": 172.7}}}, {"quantity": "the reaction energy, in eV", "methods_and_checks": [{"for": ["Cl"], "about": "Plane-wave PAW DFT on slabs in the DFT code, with no zero-point terms. A learned potential proposed the structures, r²SCAN+rVV10 converged them, and any other method is a single point on those. This sort of step hasn't been checked against measurements. Where 17 of our saddles' energies from the gas were set against experiments, mostly for small molecules on silicon and metals, r²SCAN+rVV10 was off by 0.38 eV on average (70% of their mean size), and too low in 16. On the same structures the error was 0.30 eV (55%) in rev-vdW-DF2, 0.28 eV (51%) in RPBE. RPBE has no dispersion term, so can put a state that dispersion binds, as it does a large adsorbed molecule, far too high. The methods' agreement is therefore also counted without it. A value “on a cluster” is a hybrid's on the slab, corrected to the named method on a cluster that is cut from it, and so isn't independent of that hybrid's."}, {"for": ["NEt₂"], "about": "Plane-wave PAW DFT on slabs in the DFT code, with no zero-point terms. A learned potential proposed the structures, r²SCAN+rVV10 converged them, and any other method is a single point on those. This sort of step hasn't been checked against measurements. Where 17 of our saddles' energies from the gas were set against experiments, mostly for small molecules on silicon and metals, r²SCAN+rVV10 was off by 0.38 eV on average (70% of their mean size), and too low in 16. On the same structures the error was 0.30 eV (55%) in rev-vdW-DF2, 0.28 eV (51%) in RPBE. RPBE has no dispersion term, so can put a state that dispersion binds, as it does a large adsorbed molecule, far too high. The methods' agreement is therefore also counted without it."}], "members": [{"member": "Cl", "r²SCAN+rVV10": 0.17, "CCSD(T) on a cluster": 0.19, "HSE06-D3(BJ)": 0.11, "rev-vdW-DF2": 0.09, "RPBE": 0.16, "ωB97M-V": 0.18}, {"member": "NEt₂", "note": "Its own record lists a doubt.", "r²SCAN+rVV10": 0.53, "HSE06-D3(BJ)": 0.46, "rev-vdW-DF2": 0.51, "RPBE": 1.05, "ωB97M-V": 0.5}], "agreement": {"margin": 0.03, "all methods but CCSD(T) on a cluster and RPBE": {"on_each_member's_sign": {"agree": 2, "disagree": 0}, "on_each_pair's_order": {"agree": 1, "disagree": 0}}, "all methods": {"on_each_member's_sign": {"agree": 2, "disagree": 0}, "on_each_pair's_order": {"agree": 1, "disagree": 0}}, "HSE06-D3(BJ) against r²SCAN+rVV10": {"on_each_member's_sign": {"agree": 2, "disagree": 0}, "on_each_pair's_order": {"agree": 1, "disagree": 0}, "mean_difference": -0.065, "mean_absolute_difference_as_percent_of_the_mean_size": 18.6, "mean_absolute_difference_in_changes_between_members_as_percent_of_their_mean_size": 2.8}, "rev-vdW-DF2 against r²SCAN+rVV10": {"on_each_member's_sign": {"agree": 2, "disagree": 0}, "on_each_pair's_order": {"agree": 1, "disagree": 0}, "mean_difference": -0.05, "mean_absolute_difference_as_percent_of_the_mean_size": 14.3, "mean_absolute_difference_in_changes_between_members_as_percent_of_their_mean_size": 16.7}, "ωB97M-V against r²SCAN+rVV10": {"on_each_member's_sign": {"agree": 2, "disagree": 0}, "on_each_pair's_order": {"agree": 1, "disagree": 0}, "mean_difference": -0.01, "mean_absolute_difference_as_percent_of_the_mean_size": 5.7, "mean_absolute_difference_in_changes_between_members_as_percent_of_their_mean_size": 11.1}, "RPBE against r²SCAN+rVV10": {"on_each_member's_sign": {"agree": 2, "disagree": 0}, "on_each_pair's_order": {"agree": 1, "disagree": 0}, "mean_difference": 0.255, "mean_absolute_difference_as_percent_of_the_mean_size": 75.7, "mean_absolute_difference_in_changes_between_members_as_percent_of_their_mean_size": 147.2}}}]}